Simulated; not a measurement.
{"formula": "Ru2HfIn", "space_group": "Fm-3m", "property": "orbital make-up of the electronic states", "method": {"name": "r²SCAN, with Löwdin's projections of the states", "program": "our DFT code", "known_error": "In our tests on 61 crystals, our DFT code and VASP agreed within 0.05 eV on a centre and 1 point on a share nine times in ten, but another choice of orbitals often changes a share by 10 to 60% of itself, and typically moves a centre by 0.1 eV, or by 0.3 for an early metal's d and 0.7 for a metal's p."}, "notes": ["Our DFT code projects the states on free atoms' orbitals, made orthogonal by Löwdin's method, and our own script averages over energy, so counts and shares are approximate.", "A shell's centre is the mean energy of the middle 80% of its filled states, over all its element's atoms, and its marks are the means around their 10% and 90% points. Its count includes its share of the bonds, so a formally empty shell has one too.", "Energies are from the Fermi level, and states are counted down to −12 eV, or −17 for Hf 5d, In 5s and In 5p. A shell may have gaps between its marks, so its centre is a mean and needn't be a level. Weight in a distant band can pull a mark far out, and the centre too.", "Densities of states are of both spins, and are converged to about 5%, except beside narrow peaks and in dips. Those at the Fermi level are averaged over about 0.1 eV, so beside a steep edge they take in its tail.", "The rest of the states lies in shells that aren't named, such as most elements' outer s, or in no orbital, as between the atoms. Most metals' empty p shells aren't projected on, so their neighbours' counts and shares take in part of that weight.", "These states are calculated without spin–orbit coupling, which would split Hf 5d and In 5p."], "values": {"filled_shells": {"Ru 4d": {"electrons_per_atom": 7.5, "centre_eV": -1.72, "lower_mark_eV": -3.5, "upper_mark_eV": -0.4}, "Hf 5d": {"electrons_per_atom": 2.8, "centre_eV": -2.27, "lower_mark_eV": -5.0, "upper_mark_eV": -0.6}, "In 5s": {"electrons_per_atom": 1.0, "centre_eV": -6.2, "lower_mark_eV": -7.6, "upper_mark_eV": -1.6}, "In 5p": {"electrons_per_atom": 2.1, "centre_eV": -2.99, "lower_mark_eV": -4.9, "upper_mark_eV": -0.7}}, "states_at_the_fermi_level_per_eV_per_atom": 0.95, "mean_states_per_eV_per_atom_in_ranges_from_the_fermi_level": {"−1.5 to 0 eV": 1.49, "−0.3 to 0 eV": 1.46, "0 to 0.3 eV": 0.58, "0 to 1.5 eV": 0.2}, "shares_at_the_fermi_level_percent": {"Ru 4d": 65, "Hf 5d": 13, "In 5p": 13, "In 5s": 3, "the rest": 6}, "states_at_the_fermi_level_per_eV_per_atom_of_its_element": {"Ru 4d": 1.23, "Hf 5d": 0.5, "In 5s": 0.12, "In 5p": 0.49}}, "structure": {"cell": {"a": 6.423}, "sites": [["Ru", "8c", 0.25, 0.25, 0.25], ["Hf", "4a", 0, 0, 0], ["In", "4b", 0.5, 0.5, 0.5]], "relaxed_in": "r²SCAN", "starting_structure": "a calculated one from the Alexandria database"}, "ground_state": {"method": "r²SCAN", "program": "our DFT code", "energy_above_hull_meV_per_atom": 42, "magnetic_order": "none"}, "notes_on_the_results": {"notes": ["Within 1.5 eV of the Fermi level the density of states, per eV and atom and averaged over about 0.1 eV, is highest (2.36) at −0.85 eV. It stays above half of that from −1.53 to −0.68 eV, which reaches beyond those 1.5 eV. Within 1.5 eV of the Fermi level it is lowest (0.037) at +1.10 eV."]}, "run_times": {"this_property": ["Our DFT code, r²SCAN single point with density of states (4 atoms, 10×10×10 k-mesh, 18×18×18 k-mesh for the density of states): 16 s on 4 vCPUs (AMD EPYC)."]}}